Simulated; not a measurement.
{"formula": "Ag7Au", "space_group": "Fm-3m", "property": "Mössbauer parameters", "of": {"nucleus": "197Au"}, "method": {"name": "r²SCAN", "program": "dft", "known_error": "In our tests on ten salts, and no alloy, its splittings missed the measured ones by 0.4 mm/s on average, and by as much where they were small."}, "notes": ["The parameters are for atoms at rest. They are calculated with harder PAW data than usual. Velocities are for the γ ray of 77.3 keV.", "The values leave out spin–orbit coupling."], "structure": {"cell": {"a": 8.211}, "sites": [["Ag", "4a", 0, 0, 0], ["Ag", "24d", 0, 0.25, 0.25], ["Au", "4b", 0.5, 0.5, 0.5]], "relaxed_in": "r²SCAN", "starting_structure": "a calculated one from the Alexandria database"}, "values": {"sites": {"Au": {"isomer_shift_mm_per_s": null, "quadrupole_splitting_mm_per_s": 0}}}, "ground_state": {"method": "r²SCAN", "program": "dft", "energy_above_hull_meV_per_atom": 1, "magnetic_order": "none"}, "notes_on_the_results": {"notes": ["At Au the isomer shift comes out as +1.23 mm/s.", "By Löwdin's projections, Au's d orbitals hold 9.80 electrons. These counts move charge from anions to cations, so they compare only between sites with like neighbours, and to about 0.03 electron.", "The isomer shift is against a source in Pt, from the density at the nucleus by a straight line that is fitted to the measured shifts of 12 sites. It misses those by nearly a fifth of their range, so the shift isn't given as a value."]}, "run_times": {"this_property": ["r²SCAN single point with electric field gradients, 2 runs (8 atoms, 800 eV cutoff): 27 s (11×11×11 k-mesh) and 44 s (14×14×14 k-mesh) on 4 vCPUs (AMD EPYC).", "r²SCAN single point (8 atoms, 9×9×9 k-mesh): 11 s on 4 vCPUs (AMD EPYC).", "Together these used 5.5 vCPU-minutes."]}}